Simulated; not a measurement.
{"formula": "YNi2B2C", "space_group": "I4/mmm", "property": "the elastic constants, and the bulk, shear and Young's moduli", "method": {"name": "small strains, starting from the crystal as relaxed in BLYP", "program": "our DFT code", "run_in": "BLYP", "as_run": ["Our DFT code strained the relaxed crystal, in BLYP."], "in_general": "The cell is strained slightly along each independent direction, its atoms are relaxed, and the elastic constants are read from the stresses, in the ground state's own method and magnetic order. The moduli are Hill's means for a dense polycrystal at 0 K. They say how a perfect crystal gives at first, and nothing of when it yields or breaks. Our DFT code, VASP or ABINIT gives the forces and stresses, and our own scripts fit the constants to them. Outside our DFT code they also relax the atoms, and they correct VASP's stress for its cutoff."}, "notes": ["Our DFT code strained the relaxed crystal, in BLYP."], "values": {"bulk_modulus_in_GPa": 164, "shear_modulus_in_GPa": 67, "Young's_modulus_in_GPa": 177}, "structure": {"cell": {"a": 3.59, "c": 10.522}, "sites": [["Y", "2a", 0, 0, 0], ["Ni", "4d", 0, 0.5, 0.25], ["B", "4e", 0, 0, 0.3582], ["C", "2b", 0, 0, 0.5]], "relaxed_in": "BLYP", "starting_structure": "a calculated one from the Materials Project"}, "notes_on_the_results": {"notes": ["Elastic constants in GPa (atoms relaxed under strains of about 2%, x along a and y in the plane of a and b): C₁₁ = 252, C₁₂ = 120, C₁₃ = 123, C₃₃ = 243, C₄₄ = 55.5, C₆₆ = 107.", "A polycrystal, by Hill's mean: bulk modulus 164 GPa, shear modulus 67.1 GPa, Young's modulus 177 GPa, Poisson's ratio 0.32."]}, "run_times": {"this_calculation": ["Our DFT code, BLYP relaxation in a fixed cell for the elastic constants, 4 runs (6 atoms, 19×19×19 k-mesh): from 55 s to 76 s (both of those: 4 steps) on 16 vCPUs, summing to 4.3 min."]}}